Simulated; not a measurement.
{"formula": "C16H6Cl2N4", "space_group": "P2_1/c", "property": "Bader charges", "method": {"name": "r²SCAN+rVV10, with Bader's analysis of the density", "program": "our DFT code", "known_error": "In our tests on over 100 crystals, our DFT code's and VASP's mean charges of an element differed by 0.01 e in the median, and by about 0.3 e at most, in perchlorates, where our DFT code's match a calculation with all the electrons."}, "notes": ["Sites are numbered by element in the order of the structure's list, and are given only where an element's atoms differ by 0.05 e or more.", "A Bader charge is not an oxidation state: in a salt it's usually smaller, and in an alloy it also counts how the atoms share the space.", "Our own script averages the atoms' charges, and gives any maximum of the density on a bond between two like atoms of a non-metal or metalloid to those atoms."], "caution": "The crystal's structure or ground state is in some doubt; see the notes after the results.", "structure": {"cell": {"a": 3.69, "b": 19.114, "c": 8.999, "beta": 104.12}, "sites": [["C", "4e", 0.0477, 0.1445, 0.0205], ["C", "4e", 0.0729, 0.068, 0.812], ["C", "4e", 0.098, 0.5017, 0.1181], ["C", "4e", 0.1169, 0.5485, 0.9878], ["C", "4e", 0.1419, 0.618, 0.7937], ["C", "4e", 0.1584, 0.6943, 0.5804], ["C", "4e", 0.1621, 0.0824, 0.9691], ["C", "4e", 0.2531, 0.6803, 0.7351], ["H", "4e", 0.2405, 0.7433, 0.5374], ["H", "4e", 0.329, 0.0456, 0.0487], ["H", "4e", 0.4158, 0.7176, 0.8146], ["N", "4e", 0.1996, 0.0056, 0.7653], ["N", "4e", 0.2407, 0.6078, 0.9504], ["Cl", "4e", 0.1676, 0.1607, 0.2153]], "relaxed_in": "r²SCAN+rVV10", "starting_structure": "a measured one from the Crystallography Open Database"}, "values": {"mean_charges_e": {"C": 0.3, "H": 0.11, "N": -1.24, "Cl": -0.21}, "charges_of_unlike_sites_e": {"C1": 0.05, "C2": 0.45, "C3": 0.7, "C4": 0.68, "C5": 0.45, "C6": 0.01, "C7": 0.04, "C8": 0.0, "H1": 0.09, "H2": 0.14, "H3": 0.09}, "mean_basin_volumes_Å3": {"C": 9.1, "H": 6.1, "N": 16.3, "Cl": 29.1}}, "ground_state": {"method": "r²SCAN+rVV10", "program": "our DFT code", "energy_above_hull_meV_per_atom": 372, "magnetic_order": "none"}, "notes_on_the_results": {"notes": ["The remaining notes are on the crystal's structure and ground state.", "Its volume ends 6% smaller than in the measured structure from which it began. The calculation leaves out thermal and zero-point expansion.", "In our tests on crystals of molecules, so narrow a gap in r²SCAN+rVV10 was typically 25 to 40% narrower than HSE06's, which may itself be too narrow."]}, "run_times": {"this_property": ["Our DFT code, r²SCAN+rVV10 single point with Bader charges (56 atoms, 80 k-points): 33 s on 16 vCPUs (AMD EPYC)."]}}